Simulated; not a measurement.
{"formula": "BiSb2Te4", "space_group": "R-3m", "property": "surface energy and work function", "of": {"face": "(0 0 0 1)", "termination": "Te, with Sb at 1.52 Å beneath it as cut"}, "method": {"name": "r²SCAN+rVV10 on a slab", "program": "dft", "known_error": "In our r²SCAN tests, work functions were 0.2 eV too low on average and up to 0.7 (37 faces of 16 crystals), and five elements' mean surface energies within 21% of measurement; compounds' are untested."}, "notes": ["The surface stress is rough: in our test on one face of a metal, it went from 0.8 to 1.9 N/m with the mesh and the thickness.", "Layers, chains or molecules can stay where the learned potential left them, with forces under the limit, so the outer atoms' moves are unsure.", "The cut breaks no bond between nearest neighbours.", "The slab is bare and stoichiometric. A learned potential (PET-OMat) chose its cut and starting positions, from which r²SCAN+rVV10 relaxed it. A reconstruction may have been missed, and no other thickness was tried.", "The values leave out spin–orbit coupling."], "values": {"surface_energy_J_per_m2": 0.19, "cleavage_energy_meV_per_A2": 23.2, "work_function_eV": 4.38, "tensile_surface_stress_averaged_over_directions_N_per_m": 0.5, "outer_atoms_move_out_from_slab_middle_A": {"Te": 0.01}}, "structure": {"cell": {"a": 4.507, "c": 39.151}, "sites": [["Bi", "3a", 0, 0, 0], ["Sb", "6c", 0, 0, 0.4283], ["Te", "6c", 0, 0, 0.134], ["Te", "6c", 0, 0, 0.2875]], "relaxed_in": "r²SCAN+rVV10", "starting_structure": "a calculated one from the Alexandria database", "slab": {"atoms": 7, "thickness_A": 13.1, "surface_cell": {"a": 4.51, "b": 4.51, "gamma": 120.0}}}, "ground_state": {"method": "r²SCAN+rVV10", "program": "dft", "energy_above_hull_meV_per_atom": 78, "magnetic_order": "none"}, "run_times": {"this_property": ["The learned potential PET-OMat, first guess at the structure, which DFT may not use (7 atoms): 15 s on 4 vCPUs (AMD EPYC).", "The learned potential PET-OMat, screening and relaxations of candidate slabs, 3 runs (at most 112 atoms): from 41 s (1 face) to 2.3 min (15 faces) on 16 vCPUs, summing to 4.1 min.", "r²SCAN+rVV10 relaxation in a fixed cell (7 atoms, 64 k-points, cell with vacuum, 5 steps): 10 s on 4 vCPUs (AMD EPYC 9R45).", "r²SCAN+rVV10 relaxation in a fixed cell, 3 runs (28 atoms, 24 k-points, cell with vacuum): from 50 s (7 steps) to 89 s (8 steps) on 16 vCPUs, summing to 3.6 min.", "r²SCAN+rVV10 single point, 4 runs: from 14 s (7 atoms, 144 k-points, cell with vacuum) to 3.8 min (28 atoms, 60 k-points, cell with vacuum) on 4 vCPUs, summing to 6.6 min.", "r²SCAN+rVV10 single point, 3 runs: from 32 s (7 atoms, 1,020 k-points) to 65 s (28 atoms, 60 k-points, cell with vacuum) on 16 vCPUs (AMD EPYC), summing to 2.6 min.", "Together these used 3.2 vCPU-hours.", "These runs were for 4 cuts of its faces together."]}}